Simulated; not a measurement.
{"formula": "C15H12AgN3O3S", "space_group": "P-1", "property": "spin–orbit splittings at the band edges", "method": {"name": "r²SCAN with spin–orbit coupling", "program": "dft", "known_error": "In our tests on 11 semiconductors with no atom heavier than tellurium, r²SCAN's split-off energies were typically 5% under the measured ones (in Carrier and Wei, arXiv:cond-mat/0403409), while its gaps are usually too narrow, and its spin splittings have had only one test against measurement (Sakano et al., arXiv:1205.3005)."}, "notes": ["The bands, and so the gap, were made self-consistent with spin–orbit coupling, with no atom moved.", "The crystal has an inversion, which with time reversal keeps every level twofold, so no band's spins are split.", "Coordinates of k are in the reciprocal axes of the conventional cell.", "The remaining notes are on the crystal's structure and ground state.", "r²SCAN+rVV10 puts Cu's and Ag's filled d levels too high, so such a compound's gap is typically 0.6 to 1.1 eV too narrow, and can close."], "structure": {"cell": {"a": 9.659, "b": 9.411, "c": 10.021, "alpha": 115.45, "beta": 112.41, "gamma": 98.56}, "sites": [["Ag", "2i", 0.1389, 0.1718, 0.2677], ["C", "2i", 0.0324, 0.5916, 0.7895], ["C", "2i", 0.1166, 0.4852, 0.7704], ["C", "2i", 0.1291, 0.7108, 0.6696], ["C", "2i", 0.2125, 0.4924, 0.6962], ["C", "2i", 0.22, 0.6111, 0.6478], ["C", "2i", 0.2299, 0.7614, 0.2791], ["C", "2i", 0.2616, 0.8844, 0.4367], ["C", "2i", 0.3247, 0.662, 0.2655], ["C", "2i", 0.3374, 0.0188, 0.1347], ["C", "2i", 0.3952, 0.9175, 0.5852], ["C", "2i", 0.4293, 0.0409, 0.7492], ["C", "2i", 0.4381, 0.9294, 0.1106], ["C", "2i", 0.4544, 0.4284, 0.6178], ["C", "2i", 0.4552, 0.6883, 0.4073], ["C", "2i", 0.4984, 0.8242, 0.5714], ["O", "2i", 0.0537, 0.1433, 0.9606], ["O", "2i", 0.0778, 0.0543, 0.7342], ["O", "2i", 0.2698, 0.2756, 0.9757], ["N", "2i", 0.036, 0.7026, 0.7388], ["N", "2i", 0.1352, 0.1587, 0.8903], ["N", "2i", 0.3657, 0.1369, 0.2863], ["H", "2i", 0.0423, 0.4098, 0.1529], ["H", "2i", 0.1087, 0.3965, 0.8114], ["H", "2i", 0.1293, 0.8013, 0.63], ["H", "2i", 0.1306, 0.7399, 0.1649], ["H", "2i", 0.1853, 0.9575, 0.4494], ["H", "2i", 0.2272, 0.9911, 0.0262], ["H", "2i", 0.2916, 0.6244, 0.5901], ["H", "2i", 0.2952, 0.5596, 0.1412], ["H", "2i", 0.3496, 0.1092, 0.7625], ["H", "2i", 0.3915, 0.432, 0.5035], ["H", "2i", 0.4087, 0.8368, -0.0173], ["H", "2i", 0.4629, 0.4443, 0.2727], ["S", "2i", 0.3073, 0.3478, 0.6651]], "relaxed_in": "r²SCAN+rVV10", "starting_structure": "a measured one from the Crystallography Open Database"}, "values": {"r²SCAN_gap_without_the_coupling_eV": 2.33, "r²SCAN_gap_with_the_coupling_eV": 2.31, "valence_top_at": "zone-boundary point k = (0, 0.5, 0)", "conduction_bottom_at": "near k = (0.42, 0.31, −0.15)", "valence_spin_splitting_meV": 0, "valence_spin_splitting_coefficient_α_eV_Å": 0, "conduction_spin_splitting_meV": 0, "conduction_spin_splitting_coefficient_α_eV_Å": 0}, "ground_state": {"method": "r²SCAN+rVV10", "program": "dft", "energy_above_hull_meV_per_atom": 347, "magnetic_order": "none"}, "notes_on_the_results": {"notes": ["Without the coupling, neither edge is a threefold level that lies clear of the other bands, so no split-off energy is given.", "The remaining notes are on the crystal's structure and ground state.", "Its volume ends 6% smaller than in the measured structure from which it began. The calculation leaves out thermal and zero-point expansion."]}, "run_times": {"this_property": ["r²SCAN single point, 2 runs (70 atoms): 35 s (3×3×3 k-mesh) and 48 s (4×4×4 k-mesh) on 16 vCPUs (Intel Xeon).", "r²SCAN single point with band energies, 3 runs (70 atoms, 3×3×3 k-mesh): from 38 s (bands at 47 k-points) to 67 s (bands at 68 k-points) on 16 vCPUs (Intel Xeon), summing to 2.5 min.", "r²SCAN+SOC single point with band energies (70 atoms, 3×3×3 k-mesh, with a search for the band edges over many further k-points): 64 s on 16 vCPUs (Intel Xeon).", "Together these used 80 vCPU-minutes."]}}